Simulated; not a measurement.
{"defect": "a dangling bond on Si, backed by one Ge, one O and one Si", "passivant": "Sb in place of the Si", "place": "0.6 Å into the Si₀.₅Ge₀.₅ from interface 1, the upper (001) face of Si₀.₅Ge₀.₅ under SiO₂", "stack": "HfO₂/SiO₂ on Si₀.₅Ge₀.₅(001)", "series": ["one dangling bond's passivants (at H102, a dangling bond on Si, backed by one Ge, one O and one Si) in a stack of HfO₂/SiO₂ on Si₀.₅Ge₀.₅(001), by the passivant", "Sb in place of the X (X is the site's own atom), at the dangling bond that H102 leaves in a stack of HfO₂/SiO₂ on Si(001), and in stacks of the same bonding, by the channel's share of Ge"], "model": "The clean cell has 289 atoms and is 10.9 × 10.9 Å in the plane. It repeats 16 Å of Si₀.₅Ge₀.₅, 6 Å of amorphous SiO₂, 10 Å of amorphous HfO₂ and 6 Å of amorphous SiO₂, with no vacuum. The cell is a periodic stack of 16 Å of Si₀.₅Ge₀.₅(001), at Si's r²SCAN lattice in the plane, and 10 Å of amorphous HfO₂, of about 9.5 g/cm³, with 6 Å of amorphous SiO₂ between them on each side. The alloy is ordered, and its outermost plane on each face is all Si. The channel's two faces have 24 Si–O and 4 Si–H bonds, and 2 Si–Si between their own atoms. The film has just enough oxygen to close every shell. The learned potentials NEP89 and PET-MAD melted the film and cooled it over about 160 ps, with restraints that kept the faces' chosen bonds, the layers and a small dipole, and kept it from crystallising. It was chosen from several such quenches for a clean gap and a weak field in the channel, in r²SCAN, as HfO₂/SiO₂ on Si(001), whose elements were then changed. r²SCAN made and undid 12 defects in it, to let it settle, and relaxed its atoms and its period. A real interface has many local structures, and this is only one model.", "method": "Plane-wave PAW DFT in our DFT code, with waves that fade out about a cutoff of 510 eV and end at 561, the one k-point (¼, ¼, ¼) and 0.01 eV of Gaussian smearing. The meta-GGA r²SCAN and the screened hybrid HSE06 each relaxed all the atoms, at a fixed lattice. The learned potential PET-MAD, which knows no charge, relaxed 12 starts of the bare defect and 16 with the passivant, and proposed their forms. Rough neutral single points, and then the relaxed states' orbitals, suggested which charges could be stable with the Fermi level between about -1.6 and 2.5 eV on HSE06's scale below. No charge past ±4 was tried, nor past ±2 in a cell that differs from the clean one only by an O atom or an added H. r²SCAN relaxed the likeliest forms, and any that were built by rule, with the charge +1, 0 or −1 when bare and 0, −1 or −2 with the passivant. HSE06 relaxed the lowest of them, and further starts. Each charge's lowest state was then solved again with a free spin and a search for lower electronic states. A charge counts only if it stays at the defect, and its periodic images are removed by this study's own solution of Komsa and Pasquarello's model for layered dielectrics. The single points are only of the charges that HSE06 holds. So small a cell can't show a shallow level. A layer's band edges are calculated apart, in the same functional on a k-mesh, and lined up by the potential at its inner atoms. They are the bulk material's, and lack a thin layer's confinement, though a monolayer's are those of the lone sheet. A crystal's have r²SCAN's shift from spin–orbit coupling, which nothing else has, and a glass's lie in the tails of its bands. No energy has vibrations or temperature.", "known_errors": "Against 10 measured activation energies of H₂'s reaction with dangling bonds and of the H's loss, with zero-point terms, HSE06 was 0.35 eV off on average (16% of their size). That missed our marks, but beat predicting no change between like cases. The others' mean misses were: HISS 0.36 eV (17%), r²SCAN 0.39 eV (18%). At the Si and Ge of a channel, its barriers counted from H₂ in the gas were on average 0.33 eV too low (21%), and its energies to free an H atom 0.48 eV too high (18%). Some of the measured barriers count from H₂ dissolved in the oxide, which could move that first error by 0.1 eV (6%) either way. Those are all in Si, SiGe, SiC or SiO₂, and no other material's, passivant's or step's energy was checked. r²SCAN's anharmonic X–H stretches were on average 2.6% from 12 measured ones, some of them on free surfaces. That failed our check, as it did no better between like cases than predicting no change. Against 10 measured levels of dangling bonds at Si and SiC under SiO₂, HSE06 was 0.58 eV off on average (28% of the gap). That failed our check, as it did no better between like cases than predicting no change. On Si its +1/0 levels were on average 0.31 eV too low (28%), and its 0/−1 levels 0.13 eV too high (12%). On SiC those of a C adatom over a second-layer C, which may not be the measured centre, were 2.01 eV too high (62%). Against 46 measured levels of main-group defects in bulk crystals, placed in the middle of such stacks' channels, HSE06 gave a value for 43, and was 0.13 eV off on average (7% of the gap). That missed our marks, but beat predicting no change between like cases. Against 24 measured levels of transition metals placed likewise, HSE06 was 0.18 eV off on average (13% of the gap). That passed our check. Against 9 measured levels in insulators, which are less surely assigned, HSE06 gave a value for 7, and was 0.54 eV off on average (8% of the insulator's calculated gap), mostly too low. That missed our marks, but beat predicting no change between like cases. Against 36 measured valence offsets at insulators, HSE06 was 0.73 eV off on average (36% of their size), mostly too low. That missed our marks, but beat predicting no change between like cases. HSE06's isotropic hyperfine couplings were a median of 22% from 9 measured ones. That missed our marks, but beat predicting no change between like cases. This stack's HSE06 barrier for holes from amorphous HfO₂ into amorphous SiO₂, as a mean over its interfaces, is 0.54 eV (53%) under the median of 2 laboratories' measurements. This stack's HSE06 barrier for electrons from Si₀.₅Ge₀.₅ into amorphous SiO₂, as a mean over its interfaces, is 0.75 eV (24%) under one laboratory's measurement. A 4×4 k-mesh moved r²SCAN's formation energies of seven defects by up to 0.03 eV (about 1%) in a stack on Si that is 12 Å wide, and a Si vacancy's by 0.18 eV (about 5%) in one of 11 Å. The search for forms had one round unless the method says two, and it can miss a lower one, above all in a glass. After one round, a harder search put some charge over 0.1 eV lower in r²SCAN in 18 of 70 random defects, by 0.55 eV on average (19% of those formation energies) and up to 1.3. After two, a third round did so in 8 of 50 others, by 0.47 eV on average (23% of those formation energies) and up to 1.0. A state with fewer than two unpaired electrons had our DFT code's light search for lower electronic states, and its standard one lowered none of 180 such states. In 139 defects, VASP's r²SCAN levels on the same structures differed by 0.02 eV on average (0.8% of the first layer's HSE06 gap). In 73 cases drawn at random, a wider search from another seed found a passivated form over 0.1 eV lower in r²SCAN for 21, by up to 3.44 eV (74% of its binding energy). In 69 cases, VASP's r²SCAN binding energy on the same structures differed by 0.03 eV on average (0.5%).", "notes": ["At a level outside the gap of Si₀.₅Ge₀.₅, one of the two charges would in time give its carrier to those bands. It stays at the defect here, since this thin cell's gap is wider or its own atoms hold it."], "conventions": "Edges, levels and orbitals count from each functional's own valence edge of Si₀.₅Ge₀.₅, where that layer comes nearest to the bare defect. A built-in field makes that edge vary with depth, which moves any energy that changes the charge. A binding energy is what it takes to remove the passivant, and a reaction energy is negative where passivation gives energy off. A solid element has its r²SCAN structure, a dense k-mesh, and no spin unless it's Cr, Mn, Fe, Co or Ni. An energy at an edge or at mid-gap has the Fermi level there in Si₀.₅Ge₀.₅, and each defect in its lowest held charge. Atoms keep their numbers in the clean stack, added ones follow those, and z runs across the layers. Each near atom is at its periodic image nearest the defect, so a bond may cross the cell's edge. An IAO charge is an atom's charge in our DFT code's intrinsic atomic orbitals.", "band_edges_eV": {"HSE06": {"Si₀.₅Ge₀.₅": {"valence": 0.0, "conduction": 0.74}, "amorphous SiO₂": {"valence": -4.49, "conduction": 2.98}, "amorphous HfO₂": {"valence": -3.71, "conduction": 1.85}}, "HISS": {"Si₀.₅Ge₀.₅": {"valence": 0.0, "conduction": 0.98}, "amorphous SiO₂": {"valence": -5.02, "conduction": 3.52}, "amorphous HfO₂": {"valence": -4.18, "conduction": 2.18}}, "TASK": {"Si₀.₅Ge₀.₅": {"valence": 0.0, "conduction": 0.72}, "amorphous SiO₂": {"valence": -4.26, "conduction": 4.24}, "amorphous HfO₂": {"valence": -3.42, "conduction": 1.9}}, "r²SCAN": {"Si₀.₅Ge₀.₅": {"valence": 0.0, "conduction": 0.42}, "amorphous SiO₂": {"valence": -3.86, "conduction": 2.5}, "amorphous HfO₂": {"valence": -3.15, "conduction": 1.29}}, "G₀W₀ from HSE06, in the bulk crystal, on HSE06's scale, with no like correction to the defect's levels": {"known_error": "G₀W₀'s edges aren't shown to be better than the hybrids'. It has no vertex terms or vibrations, its gap of Si is 1.41 eV, or 26% over the 1.12 measured at room temperature, and a start from r²SCAN made seven crystals' gaps 6 to 15% narrower.", "Si₀.₅Ge₀.₅": {"valence": -0.55, "conduction": 0.43}}}, "reaction_energy_at_mid-gap_eV": {"exchanging atoms with rhombohedral Sb and Si": {"HSE06": 0.18, "HISS": 0.19, "r²SCAN": 0.16}}, "effect on the gap of Si₀.₅Ge₀.₅": {"bare, it is neutral across the gap; with the passivant, it is neutral across the gap": ["HSE06", "r²SCAN"], "bare, it has a deep level in the gap; with the passivant, it is neutral across the gap": ["HISS"], "bare, it is neutral across the gap; with the passivant, it has a deep level in the gap": ["TASK"]}, "lowest_held_charges_as_the_Fermi_level_rises_through_that_gap": {"bare": {"HSE06": ["0"], "HISS": ["+1", "0"], "TASK": ["0"], "r²SCAN": ["0"]}, "passivated": {"HSE06": ["0"], "HISS": ["0"], "TASK": ["0", "−1"], "r²SCAN": ["0"]}}, "charge_transition_levels_eV": {"bare": {"+1/0": {"HSE06": -0.01, "HISS": 0.05, "TASK": -0.22, "r²SCAN": -0.26}, "0/−1": {"HSE06": 0.83, "HISS": 1.13, "TASK": 0.8, "r²SCAN": 0.6}}, "passivated": {"0/−1, which are never the lowest together in HSE06": {"HSE06": 1.08, "HISS": 1.5, "TASK": 0.71, "r²SCAN": 0.78}}}, "agreement_of_the_functionals": {"all_give_the_reaction_with_the_elements_one_sign": true}, "bare_at_mid-gap_in_HSE06": [{"charge": "0", "net_spin_moment_mu_B": 1, "atoms": [{"atom": "Si91", "bonds_angstrom": {"O97": 1.661, "Si88": 2.328, "Ge81": 2.351}, "bond_angles_degrees": [107.2, 107.5, 112.0], "iao_charge": 0.54}], "largest_move_of_a_host_atom_angstrom": {"within 5 Å": 0.07, "beyond": 0.04}, "hirshfeld_spins": {"Si91": 0.55}, "hyperfine_couplings_MHz": [{"atom": "Si91", "isotope": "Si-29", "isotropic": -494.7, "principal_values": [-626.2, -430.6, -427.4]}, {"atom": "Si88", "isotope": "Si-29", "isotropic": -34.6, "principal_values": [-48.7, -28.5, -26.6]}, {"atom": "O97", "isotope": "O-17", "isotropic": -26.0, "principal_values": [-39.0, -19.9, -19.2]}, {"atom": "Si80", "isotope": "Si-29", "isotropic": -27.0, "principal_values": [-33.9, -24.4, -22.8]}], "localised_orbitals": [{"eV": -0.42, "spin": "up", "filling": 1.0, "share_on_the_near_atoms": 0.74, "largest_shares": {"Si91": 0.37, "Ge81": 0.08, "Si88": 0.07}}], "included_correction_for_periodic_images_eV": 0.0}], "passivated_in_HSE06": [{"charge": "0", "net_spin_moment_mu_B": 0, "atoms": [{"atom": "Sb290", "bonds_angstrom": {"O97": 2.018, "Si88": 2.562, "Ge81": 2.58}, "bond_angles_degrees": [93.9, 95.0, 101.3], "iao_charge": 0.62}], "new_bonds_angstrom": {"Ge81–Sb290": 2.58, "Si88–Sb290": 2.56, "O97–Sb290": 2.02}, "largest_move_of_a_host_atom_angstrom": {"within 5 Å": 0.13, "beyond": 0.04}, "included_correction_for_periodic_images_eV": 0.0, "near_atoms_angstrom": {"Sb290": [0.0, 0.0, 0.0], "O97": [-1.41, -1.39, 0.41], "Si88": [-1.54, 1.36, -1.54], "Ge81": [1.27, -1.46, -1.71], "O129": [-1.16, 0.4, 2.71], "O272": [0.74, -1.54, 2.74], "Si94": [-2.48, -2.49, -0.11], "Si217": [-0.71, -1.03, 3.33], "O101": [2.73, -2.18, 1.06], "O107": [-2.25, 2.55, 1.58], "Si175": [-1.4, 2.0, 2.86], "Si96": [-2.95, 2.34, 0.1], "Si90": [2.33, -2.99, -0.3], "Si76": [2.68, 0.03, -2.86], "Si75": [-0.16, 2.72, -2.88], "O205": [0.04, 2.74, 2.88], "Si119": [2.26, -2.13, 2.61]}}, {"charge": "−1", "net_spin_moment_mu_B": 1, "atoms": [{"atom": "Sb290", "bonds_angstrom": {"Si88": 2.551, "Ge81": 2.578}, "bond_angles_degrees": [98.7], "iao_charge": 0.18}], "new_bonds_angstrom": {"Ge81–Sb290": 2.58, "Si88–Sb290": 2.55, "O97–Si217": 1.81}, "largest_move_of_a_host_atom_angstrom": {"within 5 Å": 0.84, "beyond": 0.5}, "hirshfeld_spins": {"Sb290": 0.61}, "hyperfine_couplings_MHz": [{"atom": "Sb290", "isotope": "Sb-121", "isotropic": 28.8, "principal_values": [-441.9, -431.2, 959.4]}, {"atom": "Si76", "isotope": "Si-29", "isotropic": -67.3, "principal_values": [-71.6, -66.2, -64.3]}, {"atom": "Si75", "isotope": "Si-29", "isotropic": -60.2, "principal_values": [-64.7, -59.0, -56.9]}, {"atom": "O97", "isotope": "O-17", "isotropic": -28.9, "principal_values": [-37.8, -24.4, -24.4]}], "localised_orbitals": [{"eV": -0.29, "spin": "up", "filling": 1.0, "share_on_the_near_atoms": 0.45, "largest_shares": {"Sb290": 0.26}}, {"eV": -0.25, "spin": "up", "filling": 1.0, "share_on_the_near_atoms": 0.43, "largest_shares": {"Sb290": 0.24}}, {"spin": "down", "filling": 0.0, "share_on_the_near_atoms": 0.55, "largest_shares": {"Sb290": 0.31}}], "included_correction_for_periodic_images_eV": -0.03}, {"charge": "−2", "net_spin_moment_mu_B": 0, "atoms": [{"atom": "Sb290", "bonds_angstrom": {"Si88": 2.516, "Ge81": 2.558}, "bond_angles_degrees": [98.0], "iao_charge": -0.17}], "new_bonds_angstrom": {"Ge81–Sb290": 2.56, "Si88–Sb290": 2.52, "O97–Si217": 1.76, "O190–Hf230": 2.71}, "largest_move_of_a_host_atom_angstrom": {"within 5 Å": 0.89, "beyond": 0.52}, "localised_orbitals": [{"eV": 0.79, "spin": "both", "filling": 1.0, "share_on_the_near_atoms": 0.72, "largest_shares": {"Sb290": 0.45}}], "included_correction_for_periodic_images_eV": -0.11}], "higher_forms_with_the_passivant": {"charge −1": {"r²SCAN": [{"eV_higher": 0.32, "net_spin_moment_mu_B": 1, "new_bonds_angstrom": {"Ge81–Sb290": 2.57, "Si88–Sb290": 2.54}}]}}, "run_times": ["r²SCAN relaxation in our DFT code, 6 runs (288 to 289 atoms): 192 to 660 s each on 16 vCPUs (AMD EPYC, Intel Xeon).", "search of the defect's forms with the learned potential PET-MAD, 2 runs (288 atoms): 209 to 291 s each on 16 vCPUs (AMD EPYC, Intel Xeon).", "r²SCAN single point with a search for lower states in our DFT code, 4 runs (288 to 289 atoms): 232 to 658 s each on 32 vCPUs (AMD EPYC, Intel Xeon).", "r²SCAN rough single points on the proposed forms in our DFT code, 3 runs (288 atoms): 168 to 286 s each on 16 vCPUs (AMD EPYC, Intel Xeon).", "r²SCAN relaxation in our DFT code, 2 runs (288 atoms): 285 to 809 s each on 32 vCPUs (AMD EPYC, Intel Xeon).", "HSE06 relaxation in our DFT code, 4 runs (288 to 289 atoms): 28 to 46 s each on one H200.", "HSE06 single point with a search for lower states in our DFT code, 4 runs (288 to 289 atoms): 79 to 83 s each on one H200.", "HISS single point with a search for lower states in our DFT code, 4 runs (288 to 289 atoms): 82 to 107 s each on one H200.", "TASK single point with a search for lower states in our DFT code, 4 runs (288 to 289 atoms): 223 to 1,350 s each on 32 vCPUs (AMD EPYC, Intel Xeon).", "r²SCAN relaxation in our DFT code, 10 runs (288 to 289 atoms): 17 to 31 s each on one H100.", "r²SCAN single point with a search for lower states in our DFT code, 3 runs (288 atoms): 27 to 44 s each on one H100.", "HSE06 relaxation in our DFT code, 3 runs (288 atoms): 31 to 49 s each on one H100.", "HSE06 single point with a search for lower states in our DFT code, 3 runs (288 atoms): 74 to 87 s each on one H100.", "HISS single point with a search for lower states in our DFT code, 3 runs (288 atoms): 87 to 114 s each on one H100.", "TASK single point with a search for lower states in our DFT code, 3 runs (288 atoms): 23 s each on one H100."]}